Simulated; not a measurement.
{"material": "amorphous Fe₆₅B₂₈C₇", "nominal_atomic_percent": {"B": 28.0, "C": 7.0, "Fe": 65.0}, "how_its_cells_were_made": "The learned potential PET-OMat-S 1.0 cooled 4 melts of about 100 atoms (starting temperature 2300 to 2500 K) at 64 to 69 K/ps, with its pressure corrected to DFT's, to 45% of their starting temperature, and then to 300 K in a few ps. VASP, in r²SCAN at one k-point, with collinear spin from a ferromagnetic start, then relaxed each glass's atoms and volume at 0 K. So fast a quench leaves more disorder than a real glass has, and the composition may really crystallise or unmix.", "cell": "Number 3 of 4. One cell's values scatter about the glass's.", "atoms_in_the_cell": {"B": 28, "C": 7, "Fe": 65}, "structure": {"method": "A learned potential's quench, relaxed in r²SCAN by VASP.", "cubic_cell_side_angstrom": 9.822, "positions_angstrom": {"B": [[4.72, 2.16, 8.95], [4.68, 0.48, 8.52], [0.19, 2.0, 0.15], [3.16, 7.78, 5.61], [7.07, 1.74, 0.91], [0.02, 1.96, 1.99], [8.34, 0.92, 7.07], [6.09, 9.26, 8.08], [6.04, 5.16, 4.23], [0.11, 3.47, 2.88], [6.62, 8.61, 2.16], [2.05, 4.57, 9.34], [8.38, 7.82, 4.86], [5.06, 9.69, 2.41], [5.09, 6.39, 8.98], [6.89, 2.9, 2.26], [7.61, 3.64, 8.1], [5.44, 3.19, 7.46], [5.32, 2.4, 5.84], [1.47, 2.06, 6.0], [4.01, 8.74, 4.39], [8.18, 5.78, 1.8], [5.4, 5.07, 0.15], [0.9, 9.21, 7.06], [2.88, 1.96, 1.9], [0.27, 4.64, 6.63], [3.1, 6.07, 1.97], [2.77, 5.52, 7.75]], "C": [[2.59, 8.26, 9.49], [1.11, 0.01, 4.15], [0.14, 8.76, 1.45], [1.02, 6.44, 4.22], [8.9, 7.0, 8.8], [2.11, 5.18, 1.09], [3.74, 2.79, 2.99]], "Fe": [[9.23, 7.72, 6.93], [4.56, 4.5, 5.96], [4.56, 0.98, 4.37], [6.98, 3.83, 5.8], [5.65, 3.09, 3.86], [7.08, 1.29, 5.29], [1.51, 5.0, 3.04], [4.8, 6.81, 4.69], [2.23, 5.67, 5.65], [6.25, 3.27, 9.64], [4.69, 9.14, 6.49], [4.4, 6.62, 7.08], [6.87, 6.49, 5.77], [8.54, 3.45, 1.23], [1.42, 1.79, 3.52], [8.06, 4.55, 3.58], [0.8, 5.94, 8.08], [8.35, 7.79, 0.85], [4.53, 7.69, 2.3], [6.14, 6.94, 0.83], [3.07, 2.97, 4.86], [2.63, 7.18, 3.63], [7.84, 5.34, 9.65], [8.73, 0.47, 1.13], [6.17, 8.86, 4.24], [6.22, 9.64, 0.38], [1.84, 7.82, 1.42], [6.14, 5.08, 7.84], [6.22, 4.82, 2.0], [9.29, 5.89, 5.15], [6.89, 7.37, 8.31], [4.03, 4.86, 3.49], [5.01, 1.94, 1.59], [8.2, 9.34, 8.59], [2.26, 7.69, 7.4], [0.26, 5.76, 0.64], [7.31, 9.02, 6.34], [0.65, 1.3, 7.89], [1.3, 3.37, 1.24], [8.42, 5.43, 7.4], [4.47, 8.27, 8.95], [2.73, 9.6, 3.02], [0.57, 8.42, 9.23], [9.67, 7.09, 2.83], [2.42, 0.16, 5.68], [1.35, 0.59, 1.16], [9.73, 0.68, 5.54], [7.2, 6.89, 3.27], [0.53, 3.62, 4.89], [8.22, 1.89, 9.0], [3.78, 4.0, 1.2], [8.97, 2.83, 6.67], [8.53, 2.19, 3.7], [0.83, 8.18, 5.05], [3.68, 0.12, 0.74], [2.51, 2.29, 9.37], [6.34, 1.4, 7.57], [4.06, 4.19, 8.57], [8.82, 9.33, 3.43], [6.8, 0.85, 2.76], [3.15, 6.39, 9.66], [0.04, 3.76, 8.81], [3.67, 1.87, 7.05], [1.95, 3.66, 7.19], [2.59, 0.02, 8.31]]}}, "density": {"method": "The volume that VASP's r²SCAN gave after the learned potential's quench.", "known_error": "Against 31 measured amorphous metals it was 3% high on average, and its root-mean-square error in a change was 9%.", "g_per_cm3": 7.04}}